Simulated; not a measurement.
{"formula": "Ti5Rh6Au", "space_group": "Immm", "property": "electric field gradients and quadrupole couplings", "method": {"name": "r²SCAN", "program": "dft", "known_error": "These runs use's own PAW data, which differ from the ground state's."}, "notes": ["The gradients are for atoms at rest. Vzz is the tensor's principal value of largest size. A coupling is the size of eQVzz/h, for the isotope's tabulated quadrupole moment Q (Stone, IAEA, INDC(NDS)-0833, 2021). A site's number counts its element's sites in the structure's order.", "Spin–orbit coupling is left out, which can move the gradients at and beside Au. In our tests it moved some heavy elements' by next to nothing, and Bi's in Bi₂Se₃ by over half."], "caution": "Some of these results are doubtful; see the notes after them.", "values": {"sites": {"Ti1": {"Vzz_1e21_V_per_m2": -3.1, "asymmetry": 0.91, "isotope": "49Ti", "quadrupole_coupling_size_MHz": 18.5, "highest_NQR_line_MHz": 3.61}, "Ti2": {"Vzz_1e21_V_per_m2": 2.53, "asymmetry": 0.46, "isotope": "49Ti", "quadrupole_coupling_size_MHz": 15.1, "highest_NQR_line_MHz": 3.17}, "Ti3": {"Vzz_1e21_V_per_m2": 1.32, "asymmetry": 0.39, "isotope": "49Ti", "quadrupole_coupling_size_MHz": 7.9, "highest_NQR_line_MHz": 1.67}, "Rh1": {"Vzz_1e21_V_per_m2": 4.5, "asymmetry": 0.7}, "Rh2": {"Vzz_1e21_V_per_m2": -2.71, "asymmetry": 0.32}, "Au": {"Vzz_1e21_V_per_m2": -4.41, "asymmetry": 0.63, "Vzz_axis": "along b", "isotope": "197Au", "quadrupole_coupling_size_MHz": 58.4, "highest_NQR_line_MHz": 31.0}}}, "structure": {"cell": {"a": 4.241, "b": 6.745, "c": 12.438}, "sites": [["Ti", "2a", 0, 0, 0], ["Ti", "4i", 0, 0, 0.353], ["Ti", "4j", 0.5, 0, 0.1795], ["Rh", "4h", 0, 0.2839, 0.5], ["Rh", "8l", 0, 0.2239, 0.1725], ["Au", "2d", 0.5, 0, 0.5]], "relaxed_in": "r²SCAN", "starting_structure": "a guess, made by putting other elements into another crystal's structure, and relaxing or resizing it with learned potentials"}, "ground_state": {"method": "r²SCAN", "program": "dft", "energy_above_hull_meV_per_atom": 19, "magnetic_order": "none"}, "notes_on_the_results": {"notes": ["By Löwdin's projections in the DFT code, Au's d orbitals hold 9.58 electrons, and dxy + dx²−y² − (dxz + dyz)/2 − dz² is 0.00, with z along the axis of Vzz. These counts move charge from anions to cations, so they compare only between sites with like neighbours, and to about 0.03 electron. A positive imbalance makes Vzz more positive, but uneven p orbitals, which aren't counted, often outweigh it.", "The gradient at Au is less sure than the known error says. Those of linear gold(I) were 11 to 38% too small, and those of square-planar gold(III) up to 1.9 mm/s off, most of all where the measured one is near zero.", "At Ti1, Ti2, Ti3, Rh1 and Rh2, a coarser mesh of k-points may change the gradient by up to a quarter, or by 0.04 × 10²¹ V/m² where it is small.", "Where the asymmetry is near 1, Vzz's sign and axis say little."]}, "run_times": {"this_property": ["r²SCAN single point with electric field gradients (12 atoms, 1,080 k-points): 63 s on 4 vCPUs (Intel Xeon).", "r²SCAN single point with electric field gradients on a coarser k-mesh as a check (12 atoms, 480 k-points): 22 s on 4 vCPUs (Intel Xeon).", "r²SCAN single point (12 atoms, 480 k-points): 51 s on 4 vCPUs (AMD EPYC).", "Together these used 9.1 vCPU-minutes."]}}